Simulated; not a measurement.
{"material": "amorphous SiO₂/largely crystalline HfO₂ with an oxide layer of 75% Pb and 25% Sc", "family": "dipole layers between amorphous silica and largely crystalline hafnia", "design": {"dopant": "Sc", "codopant": "Pb", "share": 75}, "added_cations_1e14_per_cm2": {"Pb": 5.44, "Sc": 1.81}, "method": "Learned potentials made this structure. NEP89 quenched the two films, and PET-MAD relaxed them, and then, with every mass set to 25 u, melted the middle of the stack at 5000 K, held it at 3200 K for 4.5 ps, cooled it to 1400 K in 9 ps and then to 100 K, and relaxed it. r²SCAN at 500 eV (PAW, Γ point, dipole correction) then relaxed it for up to 12 steps, towards 0.12 eV/Å. Atoms tagged 0 stayed where the potentials put them, and those tagged 2 moved as one body. The undoped stacks' and crystalline oxides' values were calculated beforehand in the DFT code, with the same PAW files. A threshold shift is the vacuum step of a blank, which is the same stack with a layer of HfO₂, less this stack's.", "check_against_measurements": "This method missed its check: for six elements, differences between mean shifts were 0.32 V off, where 0.25 was allowed and predicting no change gives 0.44. That supports a large change's direction, and not its size. The other quantities are unchecked. No measured shift was compared for Pb. Measured with Sc alone, in other stacks: −0.05 V for a whole film of its oxide, with fixed charge taken out (Adachi et al., ECS Transactions 11(4), 157, 2007).", "limits": "There is no silicon channel, gate metal or fixed charge, and the layer was put at the interface by hand. The potentials have no explicit long-range electrostatics. PET-MAD's energies favour large dipoles more than r²SCAN's do, so it probably exaggerates differences between layers. The slab's free faces can set its gap. The melt's height is fixed by an assumed volume for each oxide, which the added thickness mostly repeats.", "note": "This is one small glass. Its step scatters from glass to glass by 0.6 to 1.2 V, depending on the layer, so only the mean of many is a prediction. A state's shares are as the DFT code divides it among the atoms, and another division would give other shares.", "zero_of_the_shifts": "The blank only adds HfO₂ to HfO₂, which should shift nothing, yet its vacuum step lies 0.26 ± 0.05 V from that of the stack with no layer, for an unknown cause. So the zero of these shifts is unsure by about that much, and those from the blank were mostly more negative than the measured ones.", "threshold_shift_of_all_cells_V": {"mean": -0.781, "standard_error": 0.069, "cells": 127, "mean_from_the_stack_with_no_layer": -0.507}, "r2SCAN": {"vacuum_step_hafnia_less_silica_eV": -0.679, "slab_gap_eV": 3.547, "highest_filled_state_shares": {"O": 0.75, "Si": 0.01, "Hf": 0.03, "Sc": 0.01, "Pb": 0.2}, "lowest_empty_state_shares": {"O": 0.44, "Si": 0.02, "Hf": 0.04, "Sc": 0.01, "Pb": 0.49}, "threshold_shift_V": -1.017, "largest_force_left_eV_per_angstrom": 0.042, "dopants": {"Pb": {"effective_coordination_number": 2.96, "oxygen_bond_angstrom": 2.315, "share_of_its_oxygens_on_Si": 0.36, "share_of_its_oxygens_on_Hf": 0.57}, "Sc": {"effective_coordination_number": 5.34, "oxygen_bond_angstrom": 2.103, "share_of_its_oxygens_on_Si": 0.18, "share_of_its_oxygens_on_Hf": 0.82}}, "Si_O_Si_bridges": 44, "oxygens_on_one_Si": 8, "O_O_bonds": 0}, "structure_from_the_learned_potentials": {"cell_angstrom": [10.5, 10.5, 29.0], "elements": "O O O O O Si Si O O O O O O O Si O O Si O O O Si Si Si Si O O Si O O O Si O Si O O O O O O O Si O O O Si O Si O O Si Si O O Si O Si O O Si Si O O O Si O Si O O Si O Si O O O O Hf Hf O Hf Hf O O O O O O O O Hf O O Hf Hf O Hf O Hf Hf O O O Hf O Hf Hf O Hf O Hf O O O O Hf O Hf Hf O Hf O Hf O Hf O O O O O O O O O O O O O O O Hf Hf Hf O O O Sc O O Sc O Pb O Pb O O Pb Pb Pb Pb O O", "tags": "00010000110000011110000101110100111110010010011010111110110100111001111021121221221111122221212221111121122211212212122211121112221211222121211211111111111111111", "positions_angstrom": [[8.595, 2.858, 5.015], [7.49, 2.323, 7.325], [4.572, 2.184, 7.609], [4.805, 3.702, 11.709], [8.938, 7.068, 8.266], [7.246, 3.088, 5.916], [4.482, 1.883, 6.02], [7.182, 4.684, 6.198], [7.53, 3.62, 11.487], [5.549, 10.341, 8.506], [0.291, 10.341, 7.679], [3.583, 8.041, 5.563], [9.866, 8.601, 5.973], [5.073, 6.066, 6.127], [10.054, 2.414, 5.617], [10.185, 4.123, 11.237], [2.36, 4.684, 11.779], [5.01, 1.353, 8.939], [3.669, 0.661, 9.668], [5.875, 2.416, 5.336], [7.478, 7.368, 6.164], [3.532, 6.531, 6.167], [8.811, 2.454, 8.247], [5.019, 7.746, 10.988], [6.568, 6.095, 6.701], [8.697, 3.774, 9.126], [8.288, 0.673, 15.142], [7.195, 0.823, 16.311], [2.935, 6.519, 7.687], [3.582, 4.732, 9.506], [10.207, 0.818, 5.279], [3.209, 9.513, 6.15], [3.403, 9.915, 14.28], [0.347, 7.522, 13.222], [1.954, 7.862, 13.521], [6.009, 10.122, 16.284], [8.934, 1.138, 9.158], [2.65, 5.409, 5.353], [6.499, 6.269, 8.322], [5.949, 2.116, 10.007], [4.184, 0.282, 5.775], [2.167, 3.931, 5.894], [1.145, 5.647, 9.63], [8.343, 9.506, 7.792], [10.048, 2.59, 7.227], [7.603, 6.827, 9.386], [6.232, 1.829, 12.788], [9.527, 10.202, 8.689], [8.293, 5.888, 10.497], [0.786, 3.398, 5.191], [3.845, 4.836, 11.09], [2.936, 9.095, 12.964], [10.207, 9.622, 10.07], [4.137, 8.342, 9.787], [0.912, 5.187, 11.189], [2.064, 4.099, 7.528], [4.083, 9.713, 8.972], [1.908, 9.87, 11.89], [1.741, 9.798, 5.555], [8.694, 4.325, 10.625], [8.673, 8.107, 6.997], [3.147, 9.31, 7.753], [4.394, 8.598, 12.272], [4.615, 6.231, 11.385], [0.253, 9.999, 11.6], [3.262, 2.797, 5.489], [2.335, 5.307, 8.599], [6.605, 7.762, 10.431], [10.029, 0.798, 12.203], [6.136, 2.778, 11.494], [0.412, 6.382, 12.094], [0.245, 10.005, 6.089], [3.962, 2.719, 23.919], [5.042, 2.835, 20.308], [10.16, 4.38, 18.421], [1.521, 2.718, 23.979], [9.077, 0.917, 19.825], [2.67, 4.467, 23.554], [9.17, 7.967, 21.965], [0.944, 9.514, 18.305], [0.082, 6.217, 22.455], [9.211, 9.722, 23.915], [5.06, 6.357, 20.043], [2.143, 7.796, 18.237], [5.05, 4.539, 18.199], [5.085, 0.996, 18.427], [7.762, 0.65, 17.865], [9.21, 2.722, 23.917], [6.769, 2.72, 23.972], [2.669, 0.967, 23.552], [6.45, 0.97, 22.154], [0.727, 2.717, 16.456], [7.916, 4.469, 23.546], [3.726, 4.541, 19.734], [1.52, 9.716, 23.978], [0.083, 2.719, 22.449], [9.173, 0.976, 21.961], [0.984, 2.836, 18.437], [3.782, 0.962, 19.917], [4.274, 7.477, 15.586], [2.543, 6.217, 20.134], [7.49, 6.468, 16.445], [2.669, 7.966, 23.555], [4.686, 8.535, 18.075], [0.97, 6.173, 18.702], [5.332, 6.22, 22.445], [6.446, 4.47, 22.155], [7.917, 7.968, 23.547], [7.765, 6.111, 19.985], [4.059, 9.356, 16.205], [3.922, 0.97, 21.967], [10.415, 9.391, 16.498], [6.77, 6.22, 23.97], [3.963, 9.722, 23.924], [8.766, 7.98, 19.94], [3.921, 7.973, 21.968], [3.607, 7.989, 19.77], [7.919, 0.97, 23.544], [1.198, 0.968, 22.163], [0.085, 9.717, 22.448], [10.27, 6.171, 20.356], [8.806, 4.316, 19.907], [5.067, 9.67, 20.353], [5.332, 2.719, 22.446], [2.606, 2.544, 19.6], [0.123, 0.95, 18.45], [10.317, 2.715, 20.314], [1.196, 4.47, 22.168], [1.522, 6.217, 23.985], [3.965, 6.22, 23.921], [10.301, 9.63, 20.258], [6.77, 9.72, 23.973], [7.768, 9.847, 20.115], [2.544, 9.87, 19.729], [9.167, 4.475, 21.962], [3.918, 4.473, 21.965], [9.211, 6.219, 23.926], [7.595, 4.36, 18.181], [1.198, 7.964, 22.166], [6.283, 9.769, 18.669], [5.331, 9.72, 22.449], [6.538, 6.07, 18.34], [6.465, 2.29, 16.312], [6.448, 7.97, 22.156], [4.904, 4.769, 14.904], [9.488, 7.589, 16.35], [7.782, 2.517, 19.885], [2.252, 4.598, 18.207], [6.229, 2.798, 18.5], [2.438, 10.274, 16.943], [2.934, 5.693, 15.645], [10.135, 8.789, 12.514], [4.871, 2.586, 14.68], [0.28, 6.106, 16.691], [10.048, 7.845, 18.418], [0.724, 0.648, 15.336], [7.976, 0.107, 12.982], [9.448, 4.31, 16.188], [6.207, 6.549, 14.59], [9.912, 7.142, 14.442], [7.293, 8.031, 18.458]]}, "structure_after_r2SCAN": {"cell_angstrom": [10.5, 10.5, 29.0], "elements": "O O O O O Si Si O O O O O O O Si O O Si O O O Si Si Si Si O O Si O O O Si O Si O O O O O O O Si O O O Si O Si O O Si Si O O Si O Si O O Si Si O O O Si O Si O O Si O Si O O O O Hf Hf O Hf Hf O O O O O O O O Hf O O Hf Hf O Hf O Hf Hf O O O Hf O Hf Hf O Hf O Hf O O O O Hf O Hf Hf O Hf O Hf O Hf O O O O O O O O O O O O O O O Hf Hf Hf O O O Sc O O Sc O Pb O Pb O O Pb Pb Pb Pb O O", "tags": "00010000110000011110000101110100111110010010011010111110110100111001111021121221221111122221212221111121122211212212122211121112221211222121211211111111111111111", "positions_angstrom": [[8.595, 2.858, 5.015], [7.49, 2.323, 7.325], [4.572, 2.184, 7.609], [4.769, 3.677, 11.649], [8.938, 7.068, 8.266], [7.246, 3.088, 5.916], [4.482, 1.883, 6.02], [7.182, 4.684, 6.198], [7.529, 3.608, 11.492], [5.587, 10.345, 8.442], [0.291, 10.341, 7.679], [3.583, 8.041, 5.563], [9.866, 8.601, 5.973], [5.073, 6.066, 6.127], [10.054, 2.414, 5.617], [10.178, 4.259, 11.364], [2.367, 4.863, 11.771], [5.042, 1.342, 8.921], [3.732, 0.621, 9.665], [5.875, 2.416, 5.336], [7.478, 7.368, 6.164], [3.532, 6.531, 6.167], [8.811, 2.454, 8.247], [5.13, 7.729, 10.893], [6.568, 6.095, 6.701], [8.773, 3.746, 9.172], [8.642, 0.582, 14.766], [7.533, 0.7, 15.925], [2.935, 6.519, 7.687], [3.569, 4.746, 9.502], [10.207, 0.818, 5.279], [3.209, 9.513, 6.15], [3.564, 9.959, 14.063], [0.453, 7.632, 13.073], [2.078, 7.891, 13.366], [6.376, 9.992, 15.839], [8.926, 1.13, 9.15], [2.65, 5.409, 5.353], [6.499, 6.269, 8.322], [5.984, 2.126, 9.966], [4.184, 0.282, 5.775], [2.167, 3.931, 5.894], [1.084, 5.589, 9.546], [8.343, 9.506, 7.792], [10.048, 2.59, 7.227], [7.635, 6.82, 9.362], [6.204, 1.795, 12.73], [9.527, 10.202, 8.689], [8.279, 5.872, 10.48], [0.786, 3.398, 5.191], [3.863, 4.871, 11.075], [3.078, 9.106, 12.792], [10.226, 9.583, 10.038], [4.249, 8.279, 9.67], [0.907, 5.309, 11.142], [2.064, 4.099, 7.528], [4.141, 9.691, 8.937], [2.072, 9.849, 11.68], [1.741, 9.798, 5.555], [8.708, 4.329, 10.662], [8.673, 8.107, 6.997], [3.147, 9.31, 7.753], [4.526, 8.61, 12.13], [4.74, 6.213, 11.306], [0.429, 10.086, 11.474], [3.262, 2.797, 5.489], [2.335, 5.307, 8.599], [6.708, 7.81, 10.372], [10.292, 0.971, 11.938], [6.117, 2.773, 11.471], [0.47, 6.694, 11.763], [0.245, 10.005, 6.089], [4.35, 2.525, 23.507], [5.422, 2.622, 19.898], [10.538, 4.195, 17.993], [1.908, 2.525, 23.567], [9.465, 0.749, 19.423], [3.057, 4.274, 23.142], [9.558, 7.774, 21.553], [1.34, 9.338, 17.941], [0.469, 6.023, 22.043], [9.598, 9.529, 23.503], [5.456, 6.179, 19.635], [2.555, 7.605, 17.804], [5.431, 4.339, 17.811], [5.466, 0.775, 18.012], [8.122, 0.498, 17.462], [9.598, 2.528, 23.506], [7.156, 2.526, 23.56], [3.056, 0.774, 23.141], [6.837, 0.776, 21.742], [1.1, 2.574, 16.044], [8.303, 4.276, 23.134], [4.098, 4.327, 19.319], [1.908, 9.522, 23.566], [0.471, 2.526, 22.037], [9.56, 0.782, 21.549], [1.364, 2.658, 18.026], [4.163, 0.752, 19.506], [4.557, 7.455, 15.116], [2.933, 6.023, 19.721], [7.718, 6.261, 16.044], [3.057, 7.773, 23.143], [5.116, 8.326, 17.665], [1.364, 5.982, 18.288], [5.719, 6.026, 22.033], [6.833, 4.276, 21.743], [8.304, 7.775, 23.135], [8.154, 5.965, 19.575], [4.414, 9.272, 15.887], [4.31, 0.776, 21.555], [10.768, 9.201, 16.147], [7.157, 6.027, 23.559], [4.35, 9.528, 23.513], [9.16, 7.809, 19.545], [4.308, 7.78, 21.556], [4.002, 7.784, 19.363], [8.306, 0.776, 23.133], [1.585, 0.775, 21.751], [0.472, 9.524, 22.036], [10.667, 5.945, 19.946], [9.205, 4.159, 19.498], [5.473, 9.469, 19.937], [5.719, 2.526, 22.034], [3.002, 2.337, 19.163], [0.49, 0.774, 18.036], [10.714, 2.538, 19.899], [1.583, 4.277, 21.756], [1.91, 6.024, 23.574], [4.353, 6.026, 23.51], [10.69, 9.465, 19.86], [7.158, 9.527, 23.561], [8.16, 9.66, 19.709], [2.936, 9.646, 19.375], [9.555, 4.282, 21.55], [4.306, 4.28, 21.553], [9.598, 6.025, 23.514], [7.969, 4.192, 17.805], [1.585, 7.77, 21.754], [6.696, 9.571, 18.271], [5.719, 9.527, 22.037], [6.905, 5.883, 17.949], [6.81, 2.165, 15.966], [6.835, 7.777, 21.744], [5.153, 4.707, 14.587], [9.711, 7.472, 16.127], [8.181, 2.343, 19.497], [2.631, 4.4, 17.798], [6.631, 2.61, 18.133], [2.813, 10.175, 16.674], [3.182, 5.712, 15.139], [10.3, 9.034, 12.579], [4.986, 2.516, 14.646], [0.583, 5.977, 16.3], [10.488, 7.661, 18.08], [1.038, 0.498, 14.987], [8.202, 0.224, 12.639], [9.869, 4.166, 15.721], [6.523, 6.418, 14.201], [9.999, 7.052, 14.183], [7.795, 7.874, 17.958]]}, "run_times": ["melt and quench of 2 cells with the learned potential PET-MAD, 64 runs (161 atoms): 2,574 to 8,389 s each on 4 vCPUs (AMD EPYC, Intel Xeon).", "r²SCAN relaxation, 128 runs (161 atoms): 114 to 1,259 s each on 16 vCPUs (AMD EPYC, Intel Xeon).", "HSE06 single point, 4 runs (161 atoms): 429 to 962 s each on 16 vCPUs (AMD EPYC, Intel Xeon)."]}